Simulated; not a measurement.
{"formula": "Y2ScPd", "space_group": "P4/mmm", "property": "Bader charges", "method": {"name": "r²SCAN, with Bader's analysis of an all-electron density by linearised augmented plane waves (LAPW), on the structure that was relaxed by PAW", "program": "The DFT code, after a first analysis in the DFT code", "known_error": "LAPW is used since a first analysis by PAW showed a very flat density between the atoms. There a small change of the density can create, remove or multiply the electrons outside the atoms, and the DFT code warns that even a small error or strain can change an atom's charge by over 1 e. We give no figure for LAPW's own error, and these values are for one functional, one volume and one k-mesh, and for its default basis. A larger basis can still change or remove a faint maximum."}, "notes": ["A Bader charge is not an oxidation state: in a salt it's usually smaller, and in an alloy it also counts how the atoms share the space.", "Our own script averages the atoms' charges, and gives any maximum of the density on a bond between two like atoms of a non-metal or metalloid to those atoms.", "Electrons between the atoms, as in an electride, count as an atom's unless the density has a maximum there.", "The remaining notes are on the crystal's structure and ground state.", "r²SCAN can give a metal moments that are too large, or that the real one lacks, and can choose the wrong order."], "values": {"mean_charges_e": {"Y": 1.15, "Sc": -0.25, "Pd": -2.05}, "mean_basin_volumes_Å3": {"Y": 20.6, "Sc": 30.1, "Pd": 31.1}}, "structure": {"cell": {"a": 3.537, "c": 8.186}, "sites": [["Y", "2g", 0, 0, 0.2934], ["Sc", "1c", 0.5, 0.5, 0], ["Pd", "1d", 0.5, 0.5, 0.5]], "relaxed_in": "r²SCAN", "starting_structure": "a calculated one from the Alexandria database"}, "ground_state": {"method": "r²SCAN", "program": "dft", "energy_above_hull_meV_per_atom": 98, "magnetic_order": "ferromagnetic"}, "notes_on_the_results": {"notes": ["LAPW finds no maxima of the density that belong to no atom, but a small change of the density could create some.", "A run by PAW on the same build, with a cutoff of 700 eV, has no electrons outside the atoms, and the same charges within 0.03 e.", "The LAPW run was spin-polarised, and its cell of 4 atoms ended with an absolute magnetisation of 2.18 μB, for the first analysis's 2.18."]}, "run_times": {"this_property": ["r²SCAN single point with Bader charges (4 atoms, 2,028 k-points, spin-polarised): 1.9 min on 4 vCPUs (Intel Xeon).", "r²SCAN all-electron LAPW single point with Bader charges (4 atoms, 2,028 k-points, spin-polarised): 7.4 min on 4 vCPUs (Intel Xeon).", "r²SCAN single point with Bader charges (4 atoms, 2,028 k-points, spin-polarised, 700 eV cutoff): 72 s on 4 vCPUs (Intel Xeon).", "Together these used 42 vCPU-minutes."]}}